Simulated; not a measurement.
{"formula": "CdGa4Sb4Se", "space_group": "R3m", "property": "spin–orbit splittings at the band edges", "method": {"name": "r²SCAN with spin–orbit coupling", "program": "dft", "known_error": "In our tests on 11 semiconductors with no atom heavier than tellurium, r²SCAN's split-off energies were typically 5% under the measured ones (in Carrier and Wei, arXiv:cond-mat/0403409), while its gaps are usually too narrow, and its spin splittings have had only one test against measurement (Sakano et al., arXiv:1205.3005)."}, "notes": ["The bands, and so the gap, were made self-consistent with spin–orbit coupling, with no atom moved.", "The remaining notes are on the crystal's structure and ground state.", "The ground state's two gaps alone don't show whether spin–orbit coupling has inverted the bands.", "With spin–orbit coupling a gap in r²SCAN+rVV10 is usually too narrow, unless the bands are inverted, so it needn't be nearer the real one than the gap without."], "caution": "Some of these results are doubtful; see the notes after them.", "structure": {"cell": {"a": 4.312, "c": 53.007}, "sites": [["Cd", "3a", 0, 0, 0], ["Ga", "3a", 0, 0, 0.1981], ["Ga", "3a", 0, 0, 0.3986], ["Ga", "3a", 0, 0, 0.5979], ["Ga", "3a", 0, 0, 0.7982], ["Sb", "3a", 0, 0, 0.1481], ["Sb", "3a", 0, 0, 0.5479], ["Sb", "3a", 0, 0, 0.7481], ["Sb", "3a", 0, 0, 0.9478], ["Se", "3a", 0, 0, 0.3526]], "relaxed_in": "r²SCAN+rVV10", "starting_structure": "a calculated one, made by putting other elements into a structure from the Materials Project or the Crystallography Open Database and relaxing it with the learned potential PET-OMat"}, "values": {"r²SCAN_gap_without_the_coupling_eV": 0.47, "r²SCAN_gap_with_the_coupling_eV": 0.26, "valence_top_at": "Γ", "conduction_bottom_at": "Γ", "valence_spin_splitting_meV": 0, "valence_spin_splitting_coefficient_α_eV_Å": "under 0.05", "conduction_spin_splitting_meV": 0, "conduction_spin_splitting_coefficient_α_eV_Å": "under 0.05"}, "ground_state": {"method": "r²SCAN+rVV10", "program": "dft", "energy_above_hull_meV_per_atom": 7, "magnetic_order": "none"}, "notes_on_the_results": {"notes": ["In so narrow a gap the coupling may have inverted the bands, which this calculation doesn't check.", "Without the coupling, neither edge is a threefold level that lies clear of the other bands, so no split-off energy is given.", "Spins at the valence edge: the band's two branches lie within 1 meV of each other. Near Γ they have no splitting that is linear in k, or one with a coefficient under 0.05 eV Å.", "Spins at the conduction edge: the band's two branches lie within 1 meV of each other. Near Γ they have no splitting that is linear in k, or one with a coefficient under 0.05 eV Å.", "The remaining notes are on the crystal's structure and ground state.", "In r²SCAN+rVV10, a gap as narrow as this crystal's is often half the real one, or less."]}, "run_times": {"this_property": ["r²SCAN single point, 2 runs (10 atoms): 5 s (49 k-points) and 10 s (169 k-points) on 4 vCPUs (AMD EPYC 9R45).", "r²SCAN single point with band energies, 2 runs (10 atoms, 100 k-points): 11 s (bands at 20 k-points) and 19 s (bands at 55 k-points) on 4 vCPUs.", "r²SCAN+SOC single point with band energies (10 atoms, 64 k-points, with a search for the band edges over many further k-points): 36 s on 16 vCPUs (AMD EPYC).", "Together these used 13 vCPU-minutes."]}}